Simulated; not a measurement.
{"formula": "TiFePd2", "space_group": "P4/mmm", "property": "magnetic ground state among collinear orders", "method": {"name": "r²SCAN", "program": "dft", "known_error": "On metals of V to Ni other than oxides and halides in our tests, it told rightly whether a magnet has a net moment or is an antiferromagnet in 82 of 96, made strong magnets' net moments 14% too large on average, and gave moments to 13 of 22 that have no magnetic order. Its competing phases and elements may have used any of our builds. Put on one zero, their energies agreed within 0.13 meV per atom in nine of ten, but about one magnetic run in fifty ended in another state."}, "notes": ["The moments are spins alone, and a site's is that within a sphere whose radius is about 0.4 of its atom's shortest bond.", "Moments that are too large can reverse the polarisation's sign, as they do in iron.", "r²SCAN puts the magnetic metals Cr, Fe and Co too low in energy beside many of their compounds, so one that has been made can seem unstable, most of all where that element is among its competing phases.", "In our tests r²SCAN made most magnetic metals' net moments too large, a few by over half. A weak moment can be several times too large, and even a large one may not be real."], "caution": "Some of these results are doubtful; see the notes after them.", "values": {"magnetic_order": "ferrimagnetic", "kind_of_order_is_decided_in_this_method": true, "net_moment_μB_per_formula_unit": 1.82, "magnetisation_T": 0.37, "site_moments_μB": {"Ti": -0.87, "Fe": 2.9, "Pd": 0.09}, "spin_polarisation_at_fermi_level_percent": -86, "list_of_orders": [{"order": "parallel spins on Fe with Ti opposed", "energy_meV_per_magnetic_atom": 0}, {"order": "spins opposed in half of the Fe–Fe pairs at 3.83 Å and none at 3.86 Å", "energy_meV_per_magnetic_atom": 92}, {"order": "spins opposed in all of the Fe–Fe pairs at 3.83 Å and none at 3.86 Å", "energy_meV_per_magnetic_atom": 156}, {"order": "spins opposed in none of the Fe–Fe pairs at 3.83 Å and half at 3.86 Å", "energy_meV_per_magnetic_atom": 242}]}, "structure": {"cell": {"a": 3.858, "c": 3.832}, "sites": [["Ti", "1a", 0, 0, 0], ["Fe", "1c", 0.5, 0.5, 0], ["Pd", "2e", 0, 0.5, 0.5]], "relaxed_in": "r²SCAN", "starting_structure": "a calculated one from the Alexandria database"}, "ground_state": {"method": "r²SCAN", "program": "dft", "energy_above_hull_meV_per_atom": 61}, "notes_on_the_results": {"notes": ["By their coarse meshes of k-points, the list's energies can be several meV off.", "The polarisation is averaged over about 0.1 eV, and is negative since it favours the minority spin.", "This is the lowest state found from nine collinear starts. The list's distances and energies, per Fe, are from rougher runs with fewer k-points, on the structure relaxed from parallel spins. With the two compared states relaxed and with the full k-points, the best other state of short period whose large spins aren't parallel (spins opposed in all of the pairs at 3.83 Å and none at 3.86 Å) lies 159 meV per Fe higher. An order that turns over less often, as with two layers up and two down, or unevenly, as with one spin in four, lies closer to parallel spins, at +92 meV per Fe in the rougher runs, but isn't counted as the best other state. The list leaves out further states, from +265 up."]}}